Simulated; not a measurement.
{"formula": "Hf2Zr3Rh2", "space_group": "C2/m", "property": "optical response and colour of a metal", "method": {"name": "r²SCAN", "program": "dft", "known_error": "In our tests on 21 metals, its reflectance near 633 nm missed the measured one by 4 percentage points in the median, but by 19 to 28 in copper, TiN and AuAl₂, and in an earlier test by 38 in VN."}, "notes": ["The spectrum is that of independent particles, without local fields or spin–orbit coupling. The free electrons' damping isn't calculated, but taken as 0.1 eV. The transitions between bands are smeared by 0.1 eV, and their lifetimes, which would smooth peaks and dips, are left out.", "A reflectance is a flat surface's at normal incidence, and the colour is that of its mirror reflection in daylight. They and ε are means over polarisations. The film is free-standing and has that mean ε, and the sunlight is AM1.5G. The sphere is far smaller than the wavelength, and a value for a range is a mean over photon energy.", "The lowest plasmon is taken as the first energy at which ε₁ rises through zero with an ε₂ under 2, or under 5 if that zero is sharp. The strongest peak of energy loss can lie far higher. Over 8 eV ε₁ often grazes zero, so the plasmon can be many eV wide, and another zero could have counted. Its energy hasn't been tested against measurement."], "structure": {"cell": {"a": 11.338, "b": 3.287, "c": 8.38, "beta": 113.61}, "sites": [["Hf", "4i", 0.3416, 0, 0.18], ["Zr", "2a", 0, 0, 0], ["Zr", "4i", 0.111, 0, 0.4459], ["Rh", "4i", 0.3316, 0, 0.7685]], "relaxed_in": "r²SCAN", "starting_structure": "a calculated one from the Alexandria database"}, "values": {"unscreened_plasma_energy_of_free_electrons_eV": 3.04, "least_unscreened_plasma_energy_over_polarisations_eV": 2.66, "polarisation_of_plasmon_and_onset": "in the direction in which the crystal conducts best", "lowest_plasmon_eV": 13.56, "interband_onset_eV": null, "reflectance_percent": {"450 nm": 53, "550 nm": 55, "633 nm": 56, "650 nm": 56}, "permittivity_at_633_nm": {"ε1": -0.74, "ε2": 22}, "interband_ε2": {"0.5 eV": 79, "0.75 eV": 54, "1 eV": 39, "1.25 eV": 33, "1.5 eV": 28, "2 eV": 22, "3 eV": 12, "5 eV": 11}, "plasmonic_quality_−ε1/ε2_at_633_nm": 0.03, "colour_CIELAB": {"L*": 79, "a*": -1, "b*": 2, "C*": 2}, "sunlight_absorbed_by_an_opaque_piece_percent": 41, "daylight_through_a_10_nm_film_percent": 21, "width_of_hyperbolic_range_eV": 0.0, "absorption_of_a_small_sphere_in_water_um2_per_um3": {"400 to 700 nm": 15, "700 to 1350 nm": 4.8}, "mean_interband_ε2_from_800_to_2500_nm": 44}, "ground_state": {"method": "r²SCAN", "program": "dft", "energy_above_hull_meV_per_atom": 70, "magnetic_order": "none"}, "notes_on_the_results": {"notes": ["The free electrons' plasma energy is 3.04 eV (3.5 along b, 3.0 at 49° from c and 2.7 at 26° from a). The plasmon is given for light polarised in the direction in which the crystal conducts best. That polarisation's ε₁ first rises through zero at 3.07 eV, but with an ε₂ of 12 that is too damped to count as a plasmon. The lowest zero that is sharp, or has little loss, is the plasmon at 13.56 eV.", "For light polarised in the direction in which the crystal conducts best, the ε₂ of the transitions between bands is already over 1 at 0.3 eV, the lowest energy that is looked at, so no onset is given. A clear window, in which it stays under 1 just above the plasmon, is looked for only where the plasmon lies under 5 eV.", "At 633 nm, by axis, ε is −3.9 + 26i along b, −2.3 + 21i at 43° from c and 4.0 + 20i at 19° from a. Depending on the polarisation, the reflectance runs from 51 to 60%, a contrast of 10 points by the unrounded values.", "The absorption of a small sphere of it in water has no strong, clear peak between 0.5 and 5 eV, but rises to 49 μm² per μm³ by 5 eV. The sphere's plasmon needs ε₁ near −3.5 and a small ε₂.", "From 3.30 eV to 4.59 eV, ε₁ is negative for one polarisation and positive for another, and that is the widest of several such stretches. But to count as hyperbolic it has to be larger in size than ε₂ in both, and no such range is 0.05 eV wide. Within that stretch it comes nearest at 4.20 eV, where ε is −1.3 + 13i along b and 1.1 + 11i at 50° from c."]}, "run_times": {"this_property": ["r²SCAN single point with independent-particle optics (7 atoms, 432 k-points, 140 bands, k·p interpolation between the k-points): 4.0 min on 4 vCPUs (Intel Xeon)."]}}